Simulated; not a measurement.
{"formula": "KInF4", "space_group": "Pnma", "property": "Bader charges", "method": {"name": "r²SCAN, with Bader's analysis of the density", "program": "our DFT code", "known_error": "In our tests on over 100 crystals, our DFT code's and VASP's mean charges of an element differed by 0.01 e in the median, and by about 0.3 e at most, in perchlorates, where our DFT code's match a calculation with all the electrons."}, "notes": ["A Bader charge is not an oxidation state: in a salt it's usually smaller, and in an alloy it also counts how the atoms share the space.", "Our own script averages the atoms' charges, and gives any maximum of the density on a bond between two like atoms of a non-metal or metalloid to those atoms.", "The remaining notes are on the crystal's structure and ground state.", "The gap of a halide in r²SCAN is typically 25 to 35% too narrow, by our tests."], "structure": {"cell": {"a": 12.473, "b": 7.926, "c": 8.183}, "sites": [["K", "4c", 0.0097, 0.25, 0.1225], ["K", "4c", 0.0304, 0.25, 0.6256], ["In", "8d", 0.2459, 0.5013, 0.373], ["F", "4c", 0.2902, 0.25, 0.3186], ["F", "4c", 0.303, 0.25, 0.9256], ["F", "8d", 0.0879, 0.055, 0.3593], ["F", "8d", 0.0964, 0.0578, 0.89], ["F", "8d", 0.242, 0.0627, 0.6231]], "relaxed_in": "r²SCAN", "starting_structure": "a calculated one from the Materials Cloud three-dimensional crystals database, as copied in the data set Massive Atomic Diversity"}, "values": {"mean_charges_e": {"K": 0.91, "In": 2.2, "F": -0.78}, "mean_basin_volumes_Å3": {"K": 19.8, "In": 11.2, "F": 16.5}}, "ground_state": {"method": "r²SCAN", "program": "our DFT code", "energy_above_hull_meV_per_atom": 1, "magnetic_order": "none"}, "notes_on_the_results": {"notes": ["The basins leave out 4% of the cell, where the density is under 0.001 electrons per bohr³."]}, "run_times": {"this_property": ["Our DFT code, r²SCAN single point with Bader charges (48 atoms, 75 k-points): 32 s on 16 vCPUs (AMD EPYC)."]}}